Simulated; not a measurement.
{"material": "amorphous SiO₂/largely crystalline HfO₂ with an oxide layer of 75% U and 25% Te", "family": "dipole layers between amorphous silica and largely crystalline hafnia", "design": {"dopant": "Te", "codopant": "U", "share": 75}, "added_cations_1e14_per_cm2": {"Te": 1.81, "U": 5.44}, "method": "Learned potentials made this structure. NEP89 quenched the two films, and PET-MAD relaxed them, and then, with every mass set to 25 u, melted the middle of the stack at 5000 K, held it at 3200 K for 4.5 ps, cooled it to 1400 K in 9 ps and then to 100 K, and relaxed it. r²SCAN at 500 eV (PAW, Γ point, dipole correction) then relaxed it for up to 12 steps, towards 0.12 eV/Å. Atoms tagged 0 stayed where the potentials put them, and those tagged 2 moved as one body. The undoped stacks' and crystalline oxides' values were calculated beforehand in the DFT code, with the same PAW files. A threshold shift is the vacuum step of a blank, which is the same stack with a layer of HfO₂, less this stack's.", "check_against_measurements": "This method missed its check: for six elements, differences between mean shifts were 0.32 V off, where 0.25 was allowed and predicting no change gives 0.44. That supports a large change's direction, and not its size. The other quantities are unchecked. No measured shift was compared for Te. No measured shift was compared for U.", "limits": "There is no silicon channel, gate metal or fixed charge, and the layer was put at the interface by hand. The potentials have no explicit long-range electrostatics. PET-MAD's energies favour large dipoles more than r²SCAN's do, so it probably exaggerates differences between layers. The slab's free faces can set its gap. The melt's height is fixed by an assumed volume for each oxide, which the added thickness mostly repeats.", "note": "This is one small glass. Its step scatters from glass to glass by 0.6 to 1.2 V, depending on the layer, so only the mean of many is a prediction. A state's shares are as the DFT code divides it among the atoms, and another division would give other shares.", "zero_of_the_shifts": "The blank only adds HfO₂ to HfO₂, which should shift nothing, yet its vacuum step lies 0.26 ± 0.05 V from that of the stack with no layer, for an unknown cause. So the zero of these shifts is unsure by about that much, and those from the blank were mostly more negative than the measured ones.", "threshold_shift_of_all_cells_V": {"mean": -0.305, "standard_error": 0.071, "cells": 121, "mean_from_the_stack_with_no_layer": -0.029}, "r2SCAN": {"vacuum_step_hafnia_less_silica_eV": -1.066, "slab_gap_eV": 1.716, "highest_filled_state_shares": {"O": 0.83, "Si": 0.03, "Hf": 0.01, "U": 0.13, "Te": 0.0}, "lowest_empty_state_shares": {"O": 0.15, "Si": 0.0, "Hf": 0.01, "U": 0.84, "Te": 0.0}, "threshold_shift_V": -0.323, "largest_force_left_eV_per_angstrom": 0.117, "dopants": {"Te": {"effective_coordination_number": 2.99, "oxygen_bond_angstrom": 1.872, "share_of_its_oxygens_on_Si": 0.0, "share_of_its_oxygens_on_Hf": 0.67}, "U": {"effective_coordination_number": 5.02, "oxygen_bond_angstrom": 2.043, "share_of_its_oxygens_on_Si": 0.03, "share_of_its_oxygens_on_Hf": 0.67}}, "Si_O_Si_bridges": 46, "oxygens_on_one_Si": 3, "O_O_bonds": 0}, "structure_from_the_learned_potentials": {"cell_angstrom": [10.5, 10.5, 30.0], "elements": "O O O Si O O Si Si O O O O O O Si O O Si Si O O O Si O O Si Si Si Si O O O Si Si O O O O O O O O O Si O Si O O O O O O Si Si Si O Si O Si O Si O O Si O Si Si O O O O O O O Hf O O O Hf O O O Hf O O O O Hf Hf Hf O Hf Hf Hf O Hf Hf O Hf O Hf Hf O O O Hf Hf O O O O O Hf O O O Hf O O O Hf Hf O Hf O Hf Hf O O O O O O O O O Hf O O O O O O O O O O O U Te O O O O O U O O O Te O O O O U O U O U O O U O O", "tags": "001010111011001110000110000011110101011110001100110011000111111100001100212122211211121222112121112111212212211112122212222121111112221122221212111111111111111111111111111111", "positions_angstrom": [[1.993, 1.491, 8.61], [4.124, 2.274, 7.214], [1.981, 8.727, 12.066], [9.264, 4.665, 5.689], [7.16, 8.608, 12.181], [5.684, 2.677, 5.182], [4.682, 10.049, 9.25], [3.73, 3.983, 10.94], [8.235, 0.178, 10.357], [8.797, 4.752, 7.244], [1.14, 6.714, 15.617], [0.964, 5.714, 9.353], [2.145, 7.383, 7.674], [10.11, 0.345, 8.366], [6.529, 5.233, 10.424], [9.838, 8.959, 11.917], [3.502, 3.602, 9.394], [0.971, 0.713, 7.603], [4.201, 2.12, 5.608], [4.209, 0.537, 5.246], [8.827, 8.846, 5.699], [3.849, 2.629, 11.807], [8.639, 0.078, 8.908], [0.707, 1.694, 6.32], [6.186, 9.282, 5.678], [2.077, 8.446, 6.441], [9.853, 7.606, 6.009], [4.667, 9.713, 6.066], [4.688, 1.288, 11.506], [4.609, 8.044, 11.789], [7.83, 4.732, 11.248], [6.678, 4.691, 8.889], [0.854, 7.152, 8.638], [8.948, 3.58, 10.973], [7.365, 2.613, 7.313], [5.136, 4.761, 11.076], [4.688, 10.034, 7.655], [3.353, 9.36, 9.898], [0.517, 6.579, 11.771], [0.682, 8.277, 9.791], [3.919, 0.037, 12.194], [10.065, 7.369, 7.635], [2.804, 2.816, 5.035], [7.881, 3.848, 8.231], [4.753, 1.051, 9.879], [7.584, 1.557, 12.815], [1.689, 9.894, 7.046], [1.978, 3.761, 7.312], [10.479, 4.048, 11.103], [6.553, 6.822, 10.392], [3.549, 8.567, 5.766], [7.71, 10.076, 7.702], [3.426, 9.138, 11.527], [0.985, 5.282, 10.936], [2.926, 2.761, 8.181], [8.186, 3.61, 5.016], [1.425, 3.113, 5.926], [5.933, 9.216, 9.842], [8.542, 9.111, 12.856], [8.313, 0.165, 13.29], [6.079, 8.185, 11.082], [8.685, 2.378, 11.976], [6.193, 1.385, 12.035], [0.613, 8.151, 11.42], [9.304, 6.249, 5.273], [7.235, 2.443, 5.691], [7.643, 9.903, 6.092], [7.726, 0.898, 5.4], [8.749, 3.144, 9.403], [2.477, 4.874, 11.413], [0.268, 4.088, 5.356], [0.856, 7.983, 5.457], [8.292, 4.791, 24.931], [1.567, 10.485, 19.034], [1.748, 3.038, 24.555], [1.561, 1.312, 21.145], [8.29, 1.292, 24.927], [0.276, 10.04, 23.17], [9.662, 8.289, 23.456], [6.813, 1.21, 21.004], [3.986, 3.212, 19.124], [0.274, 3.041, 23.168], [2.748, 7.27, 16.612], [6.722, 9.87, 19.22], [4.174, 10.021, 19.52], [2.999, 10.046, 22.972], [9.382, 8.181, 21.29], [1.748, 10.039, 24.558], [1.748, 6.538, 24.551], [6.999, 6.539, 24.559], [4.144, 4.739, 21.295], [2.798, 3.04, 20.844], [4.414, 8.291, 23.454], [2.709, 10.093, 20.849], [3.042, 8.291, 24.924], [8.017, 9.94, 20.873], [7.968, 6.595, 20.868], [6.82, 8.302, 21.188], [6.995, 3.038, 24.556], [4.098, 8.251, 21.336], [7.943, 3.054, 20.901], [0.099, 1.297, 19.667], [0.6, 1.29, 24.984], [2.439, 1.582, 16.736], [3.043, 4.788, 24.922], [9.662, 1.289, 23.456], [0.104, 8.196, 19.356], [5.851, 8.293, 24.984], [5.524, 3.038, 23.166], [9.92, 8.658, 17.409], [9.321, 1.369, 21.324], [1.411, 2.986, 19.212], [5.346, 8.252, 19.64], [3.001, 6.541, 22.968], [4.712, 3.198, 15.779], [5.527, 6.541, 23.169], [4.41, 1.288, 23.456], [0.601, 4.792, 24.981], [9.396, 4.782, 21.267], [8.25, 10.04, 22.973], [6.998, 10.039, 24.556], [9.66, 4.79, 23.456], [8.293, 8.289, 24.929], [5.465, 4.904, 19.538], [0.602, 8.287, 24.982], [2.726, 6.525, 20.873], [8.772, 7.777, 16.058], [6.597, 6.638, 19.353], [9.328, 6.527, 19.275], [4.121, 1.397, 21.259], [6.566, 3.06, 19.384], [8.249, 6.539, 22.973], [0.277, 6.539, 23.162], [5.85, 4.789, 24.981], [6.875, 4.824, 21.086], [1.596, 4.721, 21.092], [4.413, 4.789, 23.452], [5.848, 1.289, 24.982], [2.996, 3.035, 22.969], [3.041, 1.291, 24.932], [5.055, 1.146, 17.574], [8.246, 3.043, 22.972], [8.958, 5.838, 16.148], [5.529, 10.04, 23.163], [4.298, 7.324, 15.216], [5.856, 4.889, 17.54], [1.977, 3.872, 15.172], [4.073, 6.523, 19.424], [8.743, 1.289, 15.753], [6.391, 4.063, 15.956], [0.0, 10.442, 15.29], [9.573, 9.996, 19.616], [1.301, 6.297, 19.281], [7.321, 2.216, 14.254], [9.867, 2.679, 15.236], [2.902, 3.392, 16.988], [7.484, 2.745, 16.795], [10.015, 5.0, 13.643], [0.58, 4.423, 17.305], [5.361, 8.716, 15.896], [1.762, 8.288, 18.009], [8.808, 8.251, 14.181], [6.84, 7.655, 16.335], [4.601, 8.329, 17.582], [0.14, 4.853, 15.329], [10.249, 1.046, 17.556], [0.108, 4.723, 19.41], [2.508, 9.252, 15.816], [5.513, 1.221, 19.325], [7.785, 10.293, 16.22], [1.602, 8.347, 20.81], [1.15, 10.165, 16.878], [9.332, 3.065, 19.353], [3.16, 5.268, 17.188]]}, "structure_after_r2SCAN": {"cell_angstrom": [10.5, 10.5, 30.0], "elements": "O O O Si O O Si Si O O O O O O Si O O Si Si O O O Si O O Si Si Si Si O O O Si Si O O O O O O O O O Si O Si O O O O O O Si Si Si O Si O Si O Si O O Si O Si Si O O O O O O O Hf O O O Hf O O O Hf O O O O Hf Hf Hf O Hf Hf Hf O Hf Hf O Hf O Hf Hf O O O Hf Hf O O O O O Hf O O O Hf O O O Hf Hf O Hf O Hf Hf O O O O O O O O O Hf O O O O O O O O O O O U Te O O O O O U O O O Te O O O O U O U O U O O U O O", "tags": "001010111011001110000110000011110101011110001100110011000111111100001100212122211211121222112121112111212212211112122212222121111112221122221212111111111111111111111111111111", "positions_angstrom": [[1.993, 1.491, 8.61], [4.124, 2.274, 7.214], [2.027, 8.688, 12.053], [9.264, 4.665, 5.689], [7.219, 8.627, 12.144], [5.684, 2.677, 5.182], [4.723, 10.059, 9.249], [3.718, 3.984, 10.94], [8.248, 0.196, 10.359], [8.797, 4.752, 7.244], [0.984, 6.634, 16.033], [0.938, 5.712, 9.368], [2.145, 7.383, 7.674], [10.11, 0.345, 8.366], [6.505, 5.242, 10.41], [9.893, 8.955, 12.026], [3.502, 3.587, 9.399], [0.971, 0.713, 7.603], [4.201, 2.12, 5.608], [4.209, 0.537, 5.246], [8.827, 8.846, 5.699], [3.896, 2.644, 11.818], [8.64, 0.077, 8.908], [0.707, 1.694, 6.32], [6.186, 9.282, 5.678], [2.077, 8.446, 6.441], [9.853, 7.606, 6.009], [4.667, 9.713, 6.066], [4.723, 1.289, 11.531], [4.661, 8.069, 11.784], [7.755, 4.695, 11.276], [6.672, 4.694, 8.88], [0.854, 7.152, 8.638], [8.897, 3.566, 11.017], [7.365, 2.613, 7.313], [5.087, 4.826, 11.039], [4.688, 10.034, 7.655], [3.39, 9.374, 9.894], [0.507, 6.571, 11.8], [0.671, 8.264, 9.811], [3.912, 0.048, 12.191], [10.065, 7.369, 7.635], [2.804, 2.816, 5.035], [7.881, 3.848, 8.231], [4.824, 1.051, 9.905], [7.59, 1.536, 12.928], [1.689, 9.894, 7.046], [1.978, 3.761, 7.312], [10.413, 4.074, 11.17], [6.594, 6.827, 10.378], [3.549, 8.567, 5.766], [7.71, 10.076, 7.702], [3.46, 9.14, 11.516], [0.95, 5.275, 10.953], [2.926, 2.761, 8.181], [8.186, 3.61, 5.016], [1.425, 3.113, 5.926], [5.972, 9.208, 9.813], [8.555, 9.094, 12.918], [8.337, 0.148, 13.362], [6.129, 8.195, 11.065], [8.648, 2.395, 12.068], [6.198, 1.368, 12.143], [0.629, 8.141, 11.443], [9.304, 6.249, 5.273], [7.235, 2.443, 5.691], [7.643, 9.903, 6.092], [7.726, 0.898, 5.4], [8.73, 3.158, 9.432], [2.436, 4.831, 11.416], [0.268, 4.088, 5.356], [0.856, 7.983, 5.457], [7.805, 4.663, 25.419], [1.13, 10.372, 19.525], [1.26, 2.91, 25.043], [1.094, 1.196, 21.616], [7.802, 1.164, 25.415], [-0.211, 9.911, 23.658], [9.175, 8.161, 23.944], [6.358, 1.094, 21.522], [3.556, 3.092, 19.625], [-0.213, 2.912, 23.656], [2.489, 7.154, 17.126], [6.292, 9.783, 19.713], [3.725, 9.882, 19.995], [2.512, 9.918, 23.46], [8.92, 8.056, 21.756], [1.261, 9.911, 25.045], [1.261, 6.41, 25.039], [6.512, 6.411, 25.047], [3.667, 4.623, 21.77], [2.334, 2.92, 21.337], [3.927, 8.163, 23.941], [2.249, 9.96, 21.333], [2.555, 8.163, 25.411], [7.582, 9.821, 21.356], [7.527, 6.464, 21.355], [6.37, 8.183, 21.677], [6.508, 2.91, 25.044], [3.628, 8.126, 21.821], [7.497, 2.929, 21.378], [-0.363, 1.177, 20.12], [0.112, 1.162, 25.471], [2.037, 1.494, 17.224], [2.556, 4.66, 25.41], [9.175, 1.161, 23.944], [-0.34, 8.059, 19.786], [5.364, 8.165, 25.472], [5.037, 2.91, 23.653], [9.561, 8.529, 17.848], [8.86, 1.239, 21.789], [0.969, 2.882, 19.689], [4.938, 8.137, 20.133], [2.514, 6.413, 23.455], [4.342, 3.091, 16.258], [5.04, 6.413, 23.657], [3.922, 1.16, 23.944], [0.114, 4.664, 25.469], [8.929, 4.649, 21.745], [7.763, 9.912, 23.46], [6.51, 9.911, 25.044], [9.173, 4.662, 23.944], [7.806, 8.161, 25.417], [5.039, 4.775, 20.009], [0.114, 8.158, 25.47], [2.295, 6.43, 21.35], [8.52, 8.02, 16.191], [6.172, 6.51, 19.844], [8.907, 6.368, 19.757], [3.657, 1.269, 21.728], [6.156, 2.916, 19.841], [7.762, 6.411, 23.461], [-0.21, 6.411, 23.65], [5.363, 4.661, 25.468], [6.406, 4.69, 21.568], [1.114, 4.609, 21.555], [3.926, 4.661, 23.939], [5.361, 1.161, 25.47], [2.508, 2.907, 23.456], [2.554, 1.163, 25.419], [4.65, 1.066, 18.084], [7.759, 2.915, 23.46], [8.739, 6.054, 16.282], [5.042, 9.912, 23.651], [3.974, 7.266, 15.676], [5.554, 4.738, 18.022], [1.67, 3.773, 15.701], [3.65, 6.418, 19.903], [8.483, 1.205, 16.017], [5.999, 3.949, 16.41], [-0.382, 10.181, 15.745], [9.138, 9.872, 20.081], [0.888, 6.195, 19.754], [7.306, 2.142, 14.398], [9.64, 2.611, 15.681], [2.522, 3.289, 17.472], [7.087, 2.548, 17.074], [10.002, 4.955, 13.963], [0.16, 4.419, 17.772], [5.042, 8.656, 16.325], [1.415, 8.179, 18.478], [8.697, 8.233, 14.258], [6.585, 7.619, 16.448], [4.403, 8.179, 18.04], [-0.158, 4.869, 15.73], [9.843, 0.921, 17.966], [-0.312, 4.609, 19.891], [2.238, 9.213, 16.372], [5.042, 1.1, 19.857], [7.5, 10.138, 16.338], [1.141, 8.235, 21.261], [0.814, 10.04, 17.38], [8.9, 2.946, 19.824], [2.858, 5.151, 17.711]]}, "run_times": ["melt and quench of 2 cells with the learned potential PET-MAD, 64 runs (174 atoms): 2,227 to 6,177 s each on 4 vCPUs (AMD EPYC, Intel Xeon).", "r²SCAN relaxation, 127 runs (174 atoms): 573 to 6,241 s each on 16 vCPUs (AMD EPYC, Intel Xeon).", "HSE06 single point, 4 runs (174 atoms): 844 to 1,177 s each on 16 vCPUs (AMD EPYC)."]}